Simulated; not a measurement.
{"step": "cyclo[CH2CH2CH2CH2CH]* → cyclo[CH2CH2CH2CHCH]* + H*", "face": "MnP-type RhSi(011)", "about": "Part of a network of reactions for the thermal atomic layer deposition of RhSi on itself. The slab was cut from the crystal at rev-vdW-DF2's lattice (a = 5.570, b = 3.107, c = 6.393 Å), and is 7.0 Å thick, with its lowest 50% of atoms held and Si outermost. In rev-vdW-DF2 it had the lowest surface energy of 38 endings of 9 low-index faces that aren't polar, each in its smallest cell, at chemical potentials midway between those of the film's equilibria with its two neighbouring solids. In rev-vdW-DF2's tests of this slab with Cl, CO and an adatom, a finer k-mesh than the energies' moved an energy of adsorption by up to 0.02 eV (1.2%), and more held layers by 0.05 eV (3.8%), where the percentages are of those energies' mean size. The film is taken to be this form of the crystal, though it may grow in another, or be amorphous.", "method": "Plane-wave PAW DFT in our DFT code. rev-vdW-DF2 made the structures and vibrations, from starts that learned potentials proposed, and r²SCAN+rVV10, optB88-vdW and RPBE are single points on those structures. optB88-vdW is close kin to rev-vdW-DF2, so their agreement shows little, and RPBE has no dispersion, so it binds large fragments too weakly. A star marks what is adsorbed. Each fragment is alone in its cell on a clean face, where a film that grows is crowded and rough. Energies are electronic, with no zero-point energy unless they say so. The slab is Rh48Si48, with its lowest 48 atoms held, in a cell of 1.58 nm² by 25 Å, with a dipole correction. Its k-mesh is 2×2 shifted for structures and 2×2 shifted for energies, which are extrapolated from a Gaussian smearing of 0.2 eV. Each energy had a search for lower electronic states. rev-vdW-DF2's also tested for a magnet, and the other methods have spin only where it found one. Wavenumbers are with the slab held still, so by the reduced mass the stretch of a bond to one of its atoms is too low, by up to about half where that atom is much the lighter. Reactants and products are each at their lowest found, and apart, from runs that aren't among those timed here. Atoms count as bonded within 1.22 times the sum of their covalent radii plus 0.1 Å, and hollows of different stacking aren't told apart.", "search": "The learned potential PET-MAD began 18 scans and 40 guesses with the bonds half made, and refined the lowest, which it also tried at 24 other places. Another learned potential climbed from 32 copies of the lowest tops. DFT tried 3 of the lowest paths, and a lower one may exist. Moves between sites and conformers are taken to be faster than the step. One calculator jumped between all these structures, which is the likely cause of any warning on its trajectory's energy.", "known_errors": ["Against 15 barriers of small molecules on Ru, Rh, Ir and NiAl, derived from measurements (three are those of functionals that match molecular beams, one of them RPBE), the mean absolute error was 0.41 eV (46% of the mean size) in rev-vdW-DF2, 0.50 (55%) in r²SCAN+rVV10, 0.35 (39%) in optB88-vdW and 0.16 (18%) in RPBE. On average rev-vdW-DF2 put the 7 from the gas 0.56 eV (77%) too low, the 5 splittings on the surface 0.29 eV (31%) too low and the 3 recombinations 0.28 eV (22%) too high. In rev-vdW-DF2, 29 differences between them of over 0.2 eV (0.87 on average) were 58% off, and 86% had the right sign. So rev-vdW-DF2 missed our pass mark (0.2 eV and 25%, with differences under 50% off and 85% right in sign). RPBE met it. Trends between faces are barely tested. No measured case had a halogen, a precursor or a large ligand, or was on Mo or a silicide.", "A random 162 steps were searched again on PET-MAD alone, about three times as hard and from another seed. In rev-vdW-DF2 its top was over 0.1 eV lower (about 14% of a typical barrier) in 24, and that much higher in 11. Only 10 of the lower ones were converged saddles that lead to the products, and those were at most 0.5 eV lower.", "As a test of the program alone, VASP made r²SCAN+rVV10 single points on the same structures for 1099 steps of smaller fragments without spin. Its barriers differed from our DFT code's by a mean 0.004 eV (0.6% of their mean size), and by at most 0.03."], "outcome": "The top is a saddle that was converged on DFT's forces, with a negative curvature along its mode. DFT relaxations from its two sides gave the structures before and after it. Those could stop at 0.05 eV/Å, so either may be a shelf and no true minimum.", "top_above_the_reactants_eV": {"rev-vdW-DF2": 1.17, "r²SCAN+rVV10": 1.26, "optB88-vdW": 1.25, "RPBE": 1.24, "range": "0.09 eV, 7% of their mean size (0.09 eV without RPBE)"}, "reaction_energy_eV": {"rev-vdW-DF2": 0.53, "r²SCAN+rVV10": 0.54, "optB88-vdW": 0.47, "RPBE": 0.54, "range": "0.07 eV, 13% of their mean size (0.07 eV without RPBE)", "signs": "agree"}, "rates": {"about": "By transition-state theory, at kT/h over the highest in free energy of the top and the two sides, with no tunnelling, diffusion or count of equivalent paths. Where two fragments meet, a constant is per site, and is to be multiplied by both coverages. The adsorbate's atoms vibrate harmonically on a rigid slab, with imaginary modes and those under 50 cm⁻¹ raised to that, which understates the entropy of what is loosely bound.", "°C": [200, 300, 400], "forward": {"rev-vdW-DF2_zero_point_change_to_the_top_eV": -0.18, "rev-vdW-DF2_prefactor_over_the_top_at_300_°C_per_s": "5.1e+12", "log10_rate_constant_per_s": {"rev-vdW-DF2": [2.0, 4.0, 5.3], "r²SCAN+rVV10": [1.1, 3.2, 4.7], "optB88-vdW": [1.2, 3.3, 4.8], "RPBE": [1.3, 3.4, 4.8], "range": [0.9, 0.8, 0.6], "range_without_RPBE": [0.9, 0.8, 0.6]}}, "backward": {"rev-vdW-DF2_zero_point_change_to_the_top_eV": -0.07, "rev-vdW-DF2_prefactor_over_the_top_at_300_°C_per_s": "2.7e+13", "log10_rate_constant_per_s": {"rev-vdW-DF2": [7.3, 8.4, 9.2], "r²SCAN+rVV10": [6.5, 7.8, 8.7], "optB88-vdW": [5.9, 7.3, 8.3], "RPBE": [6.7, 7.9, 8.8], "range": [1.4, 1.1, 0.9], "range_without_RPBE": [1.4, 1.1, 0.9]}}}, "in_rev-vdW-DF2": {"apart": {"cyclo[CH2CH2CH2CH2CH]*": "C to 1 Si", "cyclo[CH2CH2CH2CHCH]*": "C to 1 Si (×2)", "H*": "H to 1 Si"}, "along_the_path": {"before": {"eV_against_the_top_on_the_structures_mesh": -1.12, "parting_C3–H4_Å": 1.1, "bonded": "C to 1 Si"}, "top": {"eV_against_the_top_on_the_structures_mesh": 0.0, "parting_C3–H4_Å": 1.88, "bonded": "C to 1 Si; H to 1 Rh"}, "after": {"eV_against_the_top_on_the_structures_mesh": -0.28, "parting_C3–H4_Å": 3.04, "bonded": "H to 2 Rh"}}, "at_the_top": {"bonds_to_the_slab_Å": {"C1–Si(s)": [2.08], "H4–Rh(s)": [1.64]}, "own_bonds_Å": {"C1–C3": 1.42, "C3–C6": 1.5, "C6–C9": 1.54, "C1–C12": 1.53, "C9–C12": 1.54}, "bader_charge_e": -0.29, "bader_charges_e": {"C1": -0.41, "C3": -0.05, "C6": 0.03, "C9": 0.03, "C12": 0.04}, "work_function_eV": {"clean": 4.84, "with_it": 4.2}, "d_band_centre_of_the_bonded_atoms_when_clean_eV": -2.06, "largest_move_of_a_slab_atom_Å": 0.21, "wavenumbers_cm-1": "259i 40 69 124 147 191 235 400 438 543 585 717 749 785 833 886 895 923 945 995 1014 1051 1098 1167 1182 1239 1254 1274 1312 1359 1388 1424 1443 1640 2833 2871 2906 2924 2974 3007 3021 3097", "structure_Å": "C1 0.00 0.00 2.24; H2 -1.00 -0.45 2.30; C3 0.13 1.39 2.49; H4 0.23 2.25 0.82; H5 -0.72 2.08 2.55; C6 1.47 1.72 3.05; H7 1.99 2.53 2.51; H8 1.33 2.10 4.08; C9 2.24 0.38 3.02; H10 2.86 0.33 2.10; H11 2.93 0.26 3.88; C12 1.16 -0.71 2.96; H13 1.49 -1.62 2.45; H14 0.82 -0.99 3.97; Si(s) 0.38 -0.04 0.20; Rh(s) 0.62 2.24 -0.77"}}, "run_times": ["a search for a fragment's poses with the learned potential PET-MAD (110 atoms): 419 s on 16 vCPUs (AMD EPYC).", "a search for a step's saddles with the learned potential PET-MAD (110 atoms): 1,319 s on 16 vCPUs (AMD EPYC).", "rev-vdW-DF2 search for a saddle and its ends in our DFT code, with the learned potential PET-MAD choosing the steps (110 atoms): 766 s on 16 vCPUs (AMD EPYC).", "rev-vdW-DF2 relaxation of a slab in our DFT code (96 atoms): 34 s on 16 vCPUs (AMD EPYC).", "rev-vdW-DF2 single point on a slab in our DFT code, with a search for lower electronic states, 3 runs (96 to 110 atoms): 30 to 273 s each on 16 vCPUs (AMD EPYC).", "r²SCAN+rVV10 single point on a slab in our DFT code, with a search for lower electronic states, 2 runs (96 to 110 atoms): 138 to 206 s each on 16 vCPUs (AMD EPYC).", "optB88-vdW single point on a slab in our DFT code, with a search for lower electronic states, 2 runs (96 to 110 atoms): 26 to 35 s each on 16 vCPUs (AMD EPYC).", "RPBE single point on a slab in our DFT code, with a search for lower electronic states, 2 runs (96 to 110 atoms): 19 to 24 s each on 16 vCPUs (AMD EPYC).", "searches for saddles and their ends with a learned potential, and not DFT (110 atoms): 36 s on one shared H100.", "rev-vdW-DF2 force constants of an adsorbate by finite differences in our DFT code, 3 runs (110 atoms): 427 to 777 s each on 16 vCPUs (AMD EPYC)."]}